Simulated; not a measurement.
{"formula": "LaIr4In2Ge4", "space_group": "I-42m", "property": "Bader charges", "method": {"name": "r²SCAN, with Bader's analysis of the density", "program": "our DFT code", "known_error": "In our tests on over 100 crystals, our DFT code's and VASP's mean charges of an element differed by 0.01 e in the median, and by about 0.3 e at most, in perchlorates, where our DFT code's match a calculation with all the electrons."}, "notes": ["A Bader charge is not an oxidation state: in a salt it's usually smaller, and in an alloy it also counts how the atoms share the space.", "Our own script averages the atoms' charges, and gives any maximum of the density on a bond between two like atoms of a non-metal or metalloid to those atoms.", "Electrons between the atoms, as in an electride, count as an atom's unless the density has a maximum there.", "The values leave out spin–orbit coupling."], "values": {"mean_charges_e": {"La": 1.64, "Ir": -1.03, "In": 0.66, "Ge": 0.29}, "mean_basin_volumes_Å3": {"La": 21.6, "Ir": 21.6, "In": 18.7, "Ge": 16.4}}, "structure": {"cell": {"a": 6.959, "c": 8.717}, "sites": [["La", "2a", 0, 0, 0], ["Ir", "8i", 0.1665, 0.1665, 0.4], ["In", "4c", 0, 0.5, 0], ["Ge", "8i", 0.1782, 0.1782, 0.6909]], "relaxed_in": "r²SCAN", "starting_structure": "a calculated one, made by putting other elements into a structure from the Materials Project or the Crystallography Open Database and relaxing it with the learned potential PET-OMat"}, "ground_state": {"method": "r²SCAN", "program": "our DFT code", "energy_above_hull_meV_per_atom": 0, "magnetic_order": "none"}, "run_times": {"this_property": ["Our DFT code, r²SCAN single point with Bader charges (11 atoms, 432 k-points): 56 s on 4 vCPUs (AMD EPYC)."]}}